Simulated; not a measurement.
{"subject": "A step of wet etching: the Si–Br bond of Si(SiH₃)₃–Br, attacked in water by water, helped by F⁻, with 3 further water molecules", "context": "The cluster is a free molecule that stands for one site of silicon after a halogen's etch, with no lattice to hold it. The etchant is met in ammonium fluoride. Clusters and etchants are crossed systematically, so this needn't be a workable etch, and one step's rate isn't a film's etch rate.", "cluster_smiles": "[SiH3][Si:1]([SiH3])([SiH3])[Br:2]", "etchant_smiles": "[OH2:3].[F-]", "numbered_atoms": "1 is the centre, 2 leaves it, and 3 or an atom like it attacks. Protons on N, O, S and halogens are free to move, so the names are of the starting forms.", "total_charge": -1, "method": {"search": "A learned potential (OrbMol-v2), with a correction for the solvent that we fitted to DFT, searched at random for the complexes, intermediates and saddles, with protons passing directly or by way of the other molecules. It kept only paths on which the named etchant breaks the named bond, though a water may bind the centre too, and which leave the cluster's other bonds whole. So an attack by another of the molecules, on another bond or on a capping group may be faster. Most of that search ran on a quicker network that we taught to copy the potential, which then refined the lowest. All structures are closed shells, so no path by way of radicals, or of the solid's own electrons and holes, was searched.", "structures_and_vibrations": "B3LYP-D4 in PySCF, in a C-PCM continuum of water with SMD's radii (but at least 2 Å for metals), then converged the lowest candidates, followed each saddle downhill to both its ends by relaxations in short steps, and gave the vibrations, by differences of its forces. Its basis is def2-SVP on H to F, and def2-TZVP on heavier atoms without the main groups' f functions, with diffuse functions on N, chalcogens and halogens. Every structure, vibration and energy here is from DFT or beyond. ", "energies": "Final energies are single points by PySCF, in the def2-TZVPD basis with density fitting, in SMD's continuum of water at 25 °C, with SMD18's radii for Br and I and at least 2 Å for each metal. Elements past Kr have def2's scalar-relativistic core potentials, and there is no other relativity, no spin–orbit coupling and no counterpoise correction. The second continuum is C-PCM, with 1.2 times the van der Waals radii (1.32 Å for H, and at least 2.4 Å for metals) and no surface tensions. The values in a vacuum are on the same structures. There most ions with two or more negative charges don't bind their last electrons, which only the basis holds in. CCSD(T) is a composite estimate of its basis limit in a vacuum, with ωB97M-V's solvation energy added: Hartree–Fock in quadruple zeta, MP2's correlation extrapolated from triple and quadruple zeta (both by PySCF), and Psi4's DLPNO-CCSD(T) less its local MP2 in triple zeta, with its normal cut-offs, but for a tight one on pairs and looser ones on triples. The bases are jun-cc-pV(n+d)Z for H, B to F and Al to Cl, cc-pwCVnZ for the d block, and aug-cc-pwCVnZ less its highest diffuse shell for the heavier p block, with core potentials from Cu on. The d block's outer cores and the heavier p block's d shells are correlated, and other cores are frozen. On 14 small reactions of ours, the local approximation was 0.014 eV (0.6% of their mean size) from canonical CCSD(T) on average, and at most 0.04 eV (3%), and bound every complex a little too weakly.", "charges_and_bond_orders": "Charges, Wiberg's bond orders (both in intrinsic atomic orbitals) and frontier levels are ωB97M-V's in SMD. Atoms are numbered by their lines in that point's own structure, and angles are in degrees.", "free_energies": "A free energy adds to each method's energy the zero-point and thermal terms of a rigid rotor and harmonic oscillator, with Grimme's free-rotor entropy for soft modes, at 1 mol/L. Each state is the lowest arrangement that was found for it, with no symmetry number or entropy of conformers, so values are for one bond. Changes of conformer and of hydrogen bonds, the moves of protons away from an intermediate's centre or within the reactants' and products' complexes, and a metal's uptake of water are all taken to be fast.", "barriers_and_rates": "The barrier is the largest rise in free energy along the path, from the separate reactants, their complex, or any intermediate that is reached before that rise's top. B3LYP-D4, with estimated thermal terms, judges which minima off the path are so reached. But where such a minimum seemed deep enough to raise the barrier, and its way in lay within about 30 kJ/mol of that top, ωB97M-V at 25 °C settles it for all methods. Every method's barrier is along the path that is lowest by ωB97M-V, which needn't be its own lowest. Rates are Eyring's, with no tunnelling or recrossing. The continuum is that of pure water at 25 °C at every temperature, which is a rough stand-in for a hot or concentrated bath, and its own entropy is counted in the energy. Bringing molecules together costs a gas's entropy here, so a barrier from the separate reactants probably grows too fast with temperature, by roughly 15 kJ/mol in 100 K, and these rates give no reliable activation energy."}, "known_errors": "These calculations missed their check against measurements, in every method. On 31 measured rates of molecules in water, ωB97M-V's barriers are 13 kJ/mol (17%) off on average, which is over a hundredfold in rate. It orders 49 of 53 clearly different pairs of molecules' rates rightly, but its differences are about as far off as the measured ones are large. Against 19 etch rates of Si, Ge and their compounds, each taken as one site's barrier, it's 27 kJ/mol (30%) off, and orders only 16 of 21 clear pairs rightly, so it doesn't predict selectivities. Its 22 activation energies are 30 kJ/mol (51%) too low on average. No molecule tested an oxidation, fluoride's attack on Si, or any bond of Si or Ge but Si–O, and nothing tested HfO₂, ZrO₂, a low-k film or any III–V compound but AlN. Water's own path also runs in such a bath, so a barrier above water's doesn't mean that this etchant slows the step. In our own tests, three new searches in place of the one, with an earlier and less thorough way of following them up, moved 102 barriers by 4 kJ/mol (6%) on average, 13 of them by over 10, and by at most 26. Converging and vibrating the structures again in a triple-zeta basis on every atom moved 21 smaller cases' barriers by 1.2 kJ/mol (1.4%) on average, and by at most 4. The forces leave out the grid's response. Adding it, on a finer grid, moved 34 structures' free energies by 0.3 kJ/mol on average (0.4% of a typical barrier), and by at most 3.", "separate_reactants": {"about": "The zero of every level is the cluster alone at 1 mol/L, and the etchant together with its waters at 1 mol/L, each in the continuum. The etchant's waters are arranged as in a further search, for forms with fewer hydrogen bonds, whose softer vibrations lower the free energy. ", "cluster": {"centre": "Si2", "centre's_charge": 0.14, "centre's_neighbours": [{"atoms": "Si2–Br5", "group": "Br, which leaves", "length_ang": 2.303, "bond_order": 0.86, "charge": -0.32, "hydrogen_bonds_accepted": 0}, {"atoms": "Si2–Si1", "group": "SiH₃", "length_ang": 2.346, "bond_order": 0.97, "charge": 0.42, "angle_from_the_leaving_atom": 106}, {"atoms": "Si2–Si3", "group": "SiH₃", "length_ang": 2.346, "bond_order": 0.97, "charge": 0.42, "angle_from_the_leaving_atom": 106}, {"atoms": "Si2–Si4", "group": "SiH₃", "length_ang": 2.346, "bond_order": 0.97, "charge": 0.42, "angle_from_the_leaving_atom": 106}], "highest_filled_eV": -9.547, "lowest_empty_eV": 0.407}, "etchant_with_its_waters": {"molecules": "F⁻ + 4 H₂O", "highest_filled_eV": -11.175, "imaginary_modes_counted_as_real_per_cm": ["52i", "10i"]}}, "mechanism": "associative: the centre takes a new group, and the bond breaks afterwards", "lowest_path_found": [{"point": "held point 1", "what": "No lower saddle was found for this part, in which Si2–O6 forms. In its place this is the structure relaxed with Si2–O6 held apart, from which DFT falls to the bonded side when it's let go.", "force_left_on_that_bond_eV_per_ang": 0.09, "free_energy_at_25_C_kJ_per_mol": {"ωB97M-V": 40.3, "PBE0-D3(BJ)": 45.1, "r²SCAN-D4": 41.7, "LC-ωPBE-D3(BJ)": 44.3, "ωB97M-V in C-PCM": 44.6}, "energy_without_thermal_terms_by_ωB97M-V_kJ_per_mol": -29.6, "centre": "Si2", "centre's_charge": 0.15, "centre's_neighbours": [{"atoms": "Si2–Br5", "group": "Br, which leaves", "length_ang": 2.323, "bond_order": 0.83, "charge": -0.34, "hydrogen_bonds_accepted": 0}, {"atoms": "Si2–Si1", "group": "SiH₃", "length_ang": 2.355, "bond_order": 0.97, "charge": 0.43, "angle_from_the_leaving_atom": 106}, {"atoms": "Si2–Si3", "group": "SiH₃", "length_ang": 2.345, "bond_order": 0.98, "charge": 0.42, "angle_from_the_leaving_atom": 102}, {"atoms": "Si2–Si4", "group": "SiH₃", "length_ang": 2.345, "bond_order": 0.98, "charge": 0.43, "angle_from_the_leaving_atom": 102}, {"atoms": "Si2–O6", "group": "OH₂", "length_ang": 3.367, "bond_order": 0, "charge": -0.83, "hydrogen_bonds_accepted": 0, "angle_from_the_leaving_atom": 172}]}, {"point": "intermediate 1", "what": "an adduct", "molecules": "Si₄H₁₁OBr + F⁻ + 3 H₂O", "free_energy_at_25_C_kJ_per_mol": {"ωB97M-V": 29.7, "PBE0-D3(BJ)": 28.5, "r²SCAN-D4": 24.9, "LC-ωPBE-D3(BJ)": 33.3, "ωB97M-V in C-PCM": 7.7}, "energy_without_thermal_terms_by_ωB97M-V_kJ_per_mol": -52.8, "centre": "Si2", "centre's_charge": 0.36, "centre's_neighbours": [{"atoms": "Si2–Br5", "group": "Br, which leaves", "length_ang": 2.925, "bond_order": 0.23, "charge": -0.7, "hydrogen_bonds_accepted": 0}, {"atoms": "Si2–Si1", "group": "SiH₃", "length_ang": 2.342, "bond_order": 0.97, "charge": 0.4, "angle_from_the_leaving_atom": 79}, {"atoms": "Si2–Si3", "group": "SiH₃", "length_ang": 2.339, "bond_order": 0.98, "charge": 0.42, "angle_from_the_leaving_atom": 80}, {"atoms": "Si2–Si4", "group": "SiH₃", "length_ang": 2.339, "bond_order": 0.98, "charge": 0.41, "angle_from_the_leaving_atom": 80}, {"atoms": "Si2–O6", "group": "OH₂", "length_ang": 1.816, "bond_order": 0.51, "charge": -0.75, "hydrogen_bonds_accepted": 0, "angle_from_the_leaving_atom": 179}]}, {"point": "saddle 1", "what": "Between the two ends of its descents, Si2–Br5 breaks, H20 moves from O6 to O8 and H22 moves from O8 to F7.", "unstable_mode_per_cm": "399i", "that_mode_mostly_changes": ["O8–H20", "O6–H20"], "free_energy_at_25_C_kJ_per_mol": {"ωB97M-V": 24.1, "PBE0-D3(BJ)": 21.5, "r²SCAN-D4": 17.0, "LC-ωPBE-D3(BJ)": 26.9, "ωB97M-V in C-PCM": 2.0}, "energy_without_thermal_terms_by_ωB97M-V_kJ_per_mol": -53.1, "note": "By ωB97M-V, with the thermal terms, it lies under a neighbouring minimum, and so is no barrier from that side.", "centre": "Si2", "centre's_charge": 0.38, "centre's_neighbours": [{"atoms": "Si2–Br5", "group": "Br, which leaves", "length_ang": 3.007, "bond_order": 0.19, "charge": -0.73, "hydrogen_bonds_accepted": 0}, {"atoms": "Si2–Si1", "group": "SiH₃", "length_ang": 2.343, "bond_order": 0.97, "charge": 0.39, "angle_from_the_leaving_atom": 78}, {"atoms": "Si2–Si3", "group": "SiH₃", "length_ang": 2.34, "bond_order": 0.98, "charge": 0.41, "angle_from_the_leaving_atom": 78}, {"atoms": "Si2–Si4", "group": "SiH₃", "length_ang": 2.341, "bond_order": 0.98, "charge": 0.41, "angle_from_the_leaving_atom": 78}, {"atoms": "Si2–O6", "group": "OH₂", "length_ang": 1.782, "bond_order": 0.55, "charge": -0.78, "hydrogen_bonds_accepted": 0, "angle_from_the_leaving_atom": 179}], "other_changing_bonds": [{"atoms": "O6–H20", "length_ang": 1.14, "bond_order": 0.49}, {"atoms": "F7–H22", "length_ang": 1.371, "bond_order": 0.23}, {"atoms": "O8–H20", "length_ang": 1.284, "bond_order": 0.35}, {"atoms": "O8–H22", "length_ang": 1.055, "bond_order": 0.61}], "other_imaginary_modes_counted_as_real_per_cm": ["18i"]}, {"point": "the products' complex", "molecules": "Si₄H₁₀O + Br⁻ + HF + 3 H₂O", "free_energy_at_25_C_kJ_per_mol": {"ωB97M-V": -7.9, "PBE0-D3(BJ)": -11.3, "r²SCAN-D4": -16.4, "LC-ωPBE-D3(BJ)": -1.5, "ωB97M-V in C-PCM": -25.6}, "energy_without_thermal_terms_by_ωB97M-V_kJ_per_mol": -82.4, "centre": "Si2", "centre's_charge": 0.49, "centre's_neighbours": [{"atoms": "Si2–Br5", "group": "Br, which leaves", "length_ang": 4.234, "bond_order": 0, "charge": -0.76, "hydrogen_bonds_accepted": 3}, {"atoms": "Si2–Si1", "group": "SiH₃", "length_ang": 2.354, "bond_order": 0.96, "charge": 0.35}, {"atoms": "Si2–Si3", "group": "SiH₃", "length_ang": 2.354, "bond_order": 0.96, "charge": 0.37}, {"atoms": "Si2–Si4", "group": "SiH₃", "length_ang": 2.348, "bond_order": 0.97, "charge": 0.39}, {"atoms": "Si2–O9", "group": "OH", "length_ang": 1.681, "bond_order": 0.73, "charge": -0.87, "hydrogen_bonds_accepted": 1}]}], "barrier": {"at_25_C_kJ_per_mol": {"ωB97M-V": 40.3, "PBE0-D3(BJ)": 45.1, "r²SCAN-D4": 41.7, "LC-ωPBE-D3(BJ)": 44.3, "ωB97M-V in C-PCM": 44.6}, "range_over_the_methods_kJ_per_mol": 4.8, "that_range_as_percent_of_ωB97M-V's_barrier": 12, "by_ωB97M-V_it_runs": "from the separate reactants to held point 1", "its_parts_by_ωB97M-V_kJ_per_mol": {"energy_in_a_vacuum": -67.4, "the_continuum": 37.8, "zero_point_energy": 8.3, "thermal_enthalpy": -1.3, "minus_T_times_entropy": 62.9}, "the_same_rise_by_the_structures'_B3LYP-D4_kJ_per_mol": 50.4}, "rates": [{"celsius": 25, "barrier_by_ωB97M-V_kJ_per_mol": 40.3, "log10_of_the_rate_per_second_with_1_mol_per_L_of_etchant": {"ωB97M-V": 5.7, "PBE0-D3(BJ)": 4.9, "r²SCAN-D4": 5.5, "LC-ωPBE-D3(BJ)": 5.0, "ωB97M-V in C-PCM": 5.0}, "log10_of_the_dilute_rate_constant_from_the_separate_reactants_by_ωB97M-V_L_per_mol_s": 5.7}, {"celsius": 80, "barrier_by_ωB97M-V_kJ_per_mol": 51.6, "log10_of_the_rate_per_second_with_1_mol_per_L_of_etchant": {"ωB97M-V": 5.2, "PBE0-D3(BJ)": 4.5, "r²SCAN-D4": 5.0, "LC-ωPBE-D3(BJ)": 4.6, "ωB97M-V in C-PCM": 4.6}}], "no_reactants'_complex": "By ωB97M-V at 25 °C, the lowest that was found lies above both the separate reactants and a saddle or held point that leads on from it, so it's left out, and the path starts from the separate reactants.", "another_path": {"mechanism": "direct: no adduct of the new group was found to lie on the path", "points": [{"point": "held point 2", "what": "No lower saddle was found for this part, in which Si2–O10 forms, Si2–Br5 breaks and H27 moves from O10 to F7. In its place this is the structure relaxed with Si2–O10 held apart, from which DFT falls to the bonded side when it's let go.", "force_left_on_that_bond_eV_per_ang": 0.12, "free_energy_at_25_C_kJ_per_mol": {"ωB97M-V": 46.9, "PBE0-D3(BJ)": 50.4, "r²SCAN-D4": 46.5, "LC-ωPBE-D3(BJ)": 51.5, "ωB97M-V in C-PCM": 43.5}, "energy_without_thermal_terms_by_ωB97M-V_kJ_per_mol": -26.2, "centre": "Si2", "centre's_charge": 0.14, "centre's_neighbours": [{"atoms": "Si2–Br5", "group": "Br, which leaves", "length_ang": 2.321, "bond_order": 0.83, "charge": -0.34, "hydrogen_bonds_accepted": 0}, {"atoms": "Si2–Si1", "group": "SiH₃", "length_ang": 2.355, "bond_order": 0.97, "charge": 0.43, "angle_from_the_leaving_atom": 106}, {"atoms": "Si2–Si3", "group": "SiH₃", "length_ang": 2.345, "bond_order": 0.98, "charge": 0.42, "angle_from_the_leaving_atom": 102}, {"atoms": "Si2–Si4", "group": "SiH₃", "length_ang": 2.345, "bond_order": 0.98, "charge": 0.42, "angle_from_the_leaving_atom": 103}, {"atoms": "Si2–O10", "group": "OH₂", "length_ang": 3.366, "bond_order": 0, "charge": -0.79, "hydrogen_bonds_accepted": 1, "angle_from_the_leaving_atom": 171}]}, "the products' complex"], "barrier_at_25_C_kJ_per_mol": {"ωB97M-V": 46.9, "PBE0-D3(BJ)": 50.4, "r²SCAN-D4": 46.5, "LC-ωPBE-D3(BJ)": 51.5, "ωB97M-V in C-PCM": 43.5}}, "net_reaction": {"about": "That bond's reaction with the neutral reagent, between separate molecules in the continuum with no explicit water, each at 1 mol/L but for water, which is pure. Against eight measured equilibria, ωB97M-V's net reactions are 28 kJ/mol (109%) too favourable for the four in which HF replaces a borate's OH, and 6 (47%) off on average for the rest.", "smiles": "O + [SiH3][Si]([SiH3])([SiH3])Br >> Br + O[Si]([SiH3])([SiH3])[SiH3]", "free_energy_at_25_C_kJ_per_mol": {"ωB97M-V": 26.5, "PBE0-D3(BJ)": 33.8, "r²SCAN-D4": 24.9, "LC-ωPBE-D3(BJ)": 29.1, "CCSD(T)": 30.1, "ωB97M-V in C-PCM": 20.0}, "energy_without_thermal_terms_by_ωB97M-V_kJ_per_mol": 43.5}, "starts_in_the_search": 10920, "doubts": ["Some of these results are doubtful; see the notes after them."], "series": ["Si–Br, with H or SiH₃ on the centre, in which what changes is the number of SiH₃ groups on the centre", "Si(SiH₃)₃–Br with each etchant"], "structures_ang": {"the separate cluster": ["Si 1.921 -0.595 1.038", "Si -0.146 0.277 0.353", "Si -1.798 -1.371 0.111", "Si 0.032 1.670 -1.526", "Br -0.856 1.632 2.076", "H 1.742 -1.371 2.292", "H 2.877 0.517 1.278", "H 2.455 -1.486 -0.024", "H -1.923 -2.139 1.376", "H -3.098 -0.729 -0.208", "H -1.415 -2.291 -0.992", "H 0.496 0.867 -2.688", "H -1.294 2.265 -1.833", "H 1.008 2.754 -1.251"], "held point 1": ["Si 0.837 -2.669 -1.986", "Si 1.630 -1.413 -0.159", "Si 2.215 0.782 -0.744", "Si 0.384 -1.761 1.796", "Br 3.687 -2.336 0.399", "O -1.360 -0.395 -1.326", "F -1.841 1.526 0.400", "O 0.190 1.843 2.041", "O -1.307 3.568 -1.168", "O -3.575 0.345 1.976", "H -0.403 -3.399 -1.624", "H 1.874 -3.665 -2.369", "H 0.576 -1.793 -3.156", "H 2.939 1.431 0.378", "H 1.037 1.598 -1.124", "H 3.133 0.693 -1.911", "H -0.985 -1.202 1.699", "H 0.290 -3.232 1.996", "H 1.091 -1.170 2.960", "H -1.023 0.055 -2.113", "H -1.525 0.335 -0.674", "H -0.565 1.724 1.409", "H 0.668 2.615 1.708", "H -0.406 3.389 -1.476", "H -1.518 2.801 -0.576", "H -3.122 -0.462 2.263", "H -2.920 0.793 1.379"], "intermediate 1": ["Si 1.910 0.419 1.097", "Si -0.415 0.674 1.190", "Si -1.259 2.838 0.912", "Si -1.571 -0.722 2.669", "Br 0.359 1.871 3.744", "O -0.932 -0.055 -0.391", "F 1.436 -0.356 -3.620", "O -0.108 1.147 -2.413", "O 1.654 -2.561 -2.389", "O -0.325 -2.519 -0.605", "H 2.415 -0.439 2.200", "H 2.612 1.727 1.135", "H 2.287 -0.248 -0.185", "H -2.277 3.157 1.944", "H -1.927 2.955 -0.419", "H -0.178 3.854 0.955", "H -2.553 0.042 3.478", "H -0.642 -1.444 3.574", "H -2.333 -1.751 1.901", "H -0.614 0.442 -1.271", "H -0.733 -1.060 -0.509", "H 0.527 0.530 -2.944", "H -0.826 1.389 -3.016", "H 1.601 -1.678 -2.881", "H 2.510 -2.551 -1.935", "H -1.037 -3.082 -0.944", "H 0.417 -2.577 -1.277"], "saddle 1": ["Si 1.881 0.467 1.132", "Si -0.453 0.668 1.106", "Si -1.299 2.829 0.807", "Si -1.607 -0.672 2.641", "Br 0.262 1.973 3.719", "O -0.912 -0.083 -0.444", "F 1.396 -0.453 -3.614", "O -0.175 1.006 -2.480", "O 1.883 -2.498 -2.159", "O -0.275 -2.578 -0.568", "H 2.363 -0.350 2.275", "H 2.561 1.787 1.155", "H 2.325 -0.228 -0.114", "H -2.344 3.154 1.810", "H -1.939 2.929 -0.539", "H -0.228 3.856 0.858", "H -2.615 0.106 3.405", "H -0.688 -1.352 3.588", "H -2.348 -1.741 1.904", "H -0.588 0.421 -1.414", "H -0.715 -1.081 -0.525", "H 0.497 0.378 -2.996", "H -0.925 1.174 -3.072", "H 1.726 -1.688 -2.735", "H 2.633 -2.262 -1.592", "H -0.936 -3.155 -0.979", "H 0.522 -2.605 -1.170"], "the products' complex": ["Si -1.352 1.777 -1.159", "Si -1.060 0.778 0.953", "Si -3.174 0.283 1.860", "Si 0.087 2.272 2.354", "Br -0.933 -2.834 -1.254", "O 2.537 -0.750 0.283", "F 2.746 0.581 -1.691", "O 2.309 -3.302 -0.621", "O -0.104 -0.603 0.884", "O 0.815 -0.721 -3.262", "H -2.071 0.880 -2.101", "H -0.051 2.162 -1.764", "H -2.167 3.009 -0.973", "H -3.970 1.536 1.969", "H -3.917 -0.673 0.995", "H -3.045 -0.316 3.216", "H -0.693 3.533 2.468", "H 1.429 2.590 1.797", "H 0.265 1.698 3.714", "H 2.668 0.011 -0.818", "H 1.603 -0.624 0.590", "H 1.356 -3.270 -0.865", "H 2.773 -3.444 -1.461", "H -0.398 -1.322 0.265", "H 2.553 -1.694 -0.031", "H 1.471 -0.258 -2.704", "H 0.323 -1.301 -2.646"], "held point 2": ["Si -2.488 -1.190 1.536", "Si -0.718 0.286 2.019", "Si 1.395 -0.611 1.539", "Si -1.127 2.486 1.319", "Br -0.662 0.492 4.331", "O 2.105 -1.210 -2.921", "F 0.743 0.919 -2.365", "O 2.093 2.310 -0.637", "O -0.017 -2.791 -1.915", "O -1.197 -0.356 -1.250", "H -3.496 -0.540 0.662", "H -1.984 -2.426 0.888", "H -3.151 -1.569 2.813", "H 2.450 0.295 2.062", "H 1.595 -0.826 0.088", "H 1.499 -1.917 2.243", "H -2.437 2.905 1.883", "H -1.178 2.597 -0.158", "H -0.071 3.384 1.852", "H 1.617 -0.362 -2.710", "H 2.857 -1.224 -2.311", "H 1.582 1.762 -1.296", "H 2.889 1.793 -0.449", "H 0.788 -2.365 -2.286", "H -0.563 -2.016 -1.655", "H -2.037 -0.021 -1.593", "H -0.485 0.193 -1.690"]}, "notes_on_the_results": {"doubts": ["The highest point of the climb is held point 1, and no saddle, so the barrier is only a rough one."]}, "run_times": ["search by a learned potential (OrbMol-v2) plus a model of solvation (27 atoms): 797 s on 32 vCPUs (AMD EPYC).", "convergence of saddles, with the descents to their ends, by B3LYP-D4 in C-PCM water, in PySCF, 5 runs (27 atoms): 400 to 1,272 s each on 16 vCPUs (AMD EPYC).", "relaxation of the lowest candidates by B3LYP-D4 in C-PCM water, in PySCF, 4 runs (27 atoms): 154 to 745 s each on 16 vCPUs (AMD EPYC, Intel Xeon).", "vibrations by B3LYP-D4 in C-PCM water, in PySCF, 6 runs (27 atoms): 550 to 727 s each on 32 vCPUs (AMD EPYC, Intel Xeon).", "search by a learned potential (OrbMol-v2) plus a model of solvation, 3 runs (13 to 15 atoms): 21 to 417 s each on 16 vCPUs (AMD EPYC).", "relaxation of the lowest candidates by B3LYP-D4 in C-PCM water, in PySCF (14 atoms): 30 s on 8 vCPUs (Intel Xeon).", "vibrations by B3LYP-D4 in C-PCM water, in PySCF, 2 runs (14 to 15 atoms): 125 to 174 s each on 16 vCPUs (AMD EPYC, Intel Xeon).", "relaxation of the lowest candidates by B3LYP-D4 in C-PCM water, in PySCF, 4 runs (2 to 15 atoms): 16 to 125 s each on 4 vCPUs (AMD EPYC).", "vibrations by B3LYP-D4 in C-PCM water, in PySCF, 3 runs (2 to 13 atoms): 7 to 176 s each on 4 vCPUs (AMD EPYC).", "search by a learned potential (OrbMol-v2) plus a model of solvation, 2 runs (2 to 3 atoms): 10 to 18 s each on 4 vCPUs (AMD EPYC).", "def2-TZVPD single points in PySCF, in four functionals in SMD water, and in ωB97M-V also in C-PCM and a vacuum, 11 runs (2 to 27 atoms): 16 to 1,192 s each on 4 vCPUs (AMD EPYC, Intel Xeon)."]}